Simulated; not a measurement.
{"formula": "MoNi2Pt5", "space_group": "Pbam", "property": "electric field gradients and quadrupole couplings", "method": {"name": "r²SCAN", "program": "our DFT code", "known_error": "These runs use our DFT code's usual PAW data, as the ground state did."}, "notes": ["The gradients are for atoms at rest. Vzz is the tensor's principal value of largest size. A coupling is the size of eQVzz/h, for the isotope's tabulated quadrupole moment Q (Stone, IAEA, INDC(NDS)-0833, 2021). A site's number counts its element's sites in the structure's order.", "Spin–orbit coupling is left out, which can move the gradients at and beside Pt. In our tests it moved some heavy elements' by next to nothing, and Bi's in Bi₂Se₃ by over half.", "The gradients are those of the magnetic state, whose order, uneven filling of the orbitals or slight distortion can give a site a gradient or an asymmetry that the structure's symmetry forbids. Where it makes a site's atoms differ, the largest is given. An NQR line leaves out the hyperfine field of that order, which would split it."], "caution": "Some of these results are doubtful; see the notes after them.", "structure": {"cell": {"a": 5.432, "b": 10.91, "c": 3.834}, "sites": [["Mo", "2a", 0, 0, 0], ["Ni", "4h", 0.2483, 0.1215, 0.5], ["Pt", "2c", 0, 0.5, 0], ["Pt", "4g", 0.0089, 0.2426, 0], ["Pt", "4h", 0.2455, 0.8806, 0.5]], "relaxed_in": "r²SCAN", "starting_structure": "a calculated one from the Alexandria database"}, "values": {"sites": {"Mo": {"Vzz_1e21_V_per_m2": 3.63, "asymmetry": 0.52, "isotope": "95Mo", "quadrupole_coupling_size_MHz": 1.93, "highest_NQR_line_MHz": 0.553}, "Ni": {"Vzz_1e21_V_per_m2": 1.75, "asymmetry": 0.76, "isotope": "61Ni", "quadrupole_coupling_size_MHz": 6.85, "highest_NQR_line_MHz": 3.74}, "Pt1": {"Vzz_1e21_V_per_m2": 7.43, "asymmetry": 0.61, "Vzz_axis": "at 49° to its shortest bond (to Ni)"}, "Pt2": {"Vzz_1e21_V_per_m2": 7.65, "asymmetry": 0.34, "Vzz_axis": "at 14° to its shortest bond (to Mo)"}, "Pt3": {"Vzz_1e21_V_per_m2": 4.04, "asymmetry": 0.36, "Vzz_axis": "at 44° to its shortest bond (to Ni)"}}}, "ground_state": {"method": "r²SCAN", "program": "our DFT code", "energy_above_hull_meV_per_atom": 60, "magnetic_order": "antiferromagnetic"}, "notes_on_the_results": {"notes": ["At Pt2, a coarser mesh of k-points changes the gradient by 5%.", "By Löwdin's projections in our DFT code, Pt1's d orbitals hold 8.93 electrons, and dxy + dx²−y² − (dxz + dyz)/2 − dz² is +0.05, with z along the axis of Vzz; Pt2's d orbitals hold 8.99 electrons, and dxy + dx²−y² − (dxz + dyz)/2 − dz² is +0.05, with z along the axis of Vzz; Pt3's d orbitals hold 8.91 electrons, and dxy + dx²−y² − (dxz + dyz)/2 − dz² is −0.03, with z along the axis of Vzz. These counts move charge from anions to cations, so they compare only between sites with like neighbours, and to about 0.03 electron. A positive imbalance makes Vzz more positive, but uneven p orbitals, which aren't counted, often outweigh it.", "The gradient at Pt1, Pt2 and Pt3 is what is left of large parts that cancel.", "The gradient at Ni is less sure than the known error says. In our repeats of gradients over 0.3 × 10²¹ V/m² that passed our other checks, our DFT code's and VASP's sizes differed by over a quarter at 17 of 48 sites of Ni, against 4% of the sites of most other elements.", "At Mo and Ni, a coarser mesh of k-points may change the gradient by up to a quarter, or by 0.04 × 10²¹ V/m² where it is small.", "We haven't compared a gradient at Pt1, Pt2 and Pt3 with measurement, so the known error doesn't cover it.", "The remaining notes are on the crystal's structure and ground state.", "Only some starts reach its moments, and DFT often gives such a metal moments that the real one lacks, so this one's may not be real."]}, "run_times": {"this_property": ["Our DFT code, r²SCAN single point with electric field gradients (32 atoms, 210 k-points, spin-polarised): 5.4 min on 16 vCPUs (Intel Xeon).", "Our DFT code, r²SCAN single point with electric field gradients on a coarser k-mesh as a check (32 atoms, 120 k-points, spin-polarised): 2.1 min on 16 vCPUs (Intel Xeon).", "Our DFT code, r²SCAN single point (32 atoms, 210 k-points, spin-polarised): 2.9 min on 16 vCPUs (Intel Xeon).", "Together these used 2.8 vCPU-hours."]}}